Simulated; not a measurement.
{"formula": "PrMoO4Cl", "space_group": "P2_1/c", "property": "orbital make-up of the electronic states", "method": {"name": "r²SCAN, with Löwdin's projections of the states", "program": "our DFT code", "known_error": "In our tests on 61 crystals, our DFT code and VASP agreed within 0.05 eV on a centre and 1 point on a share nine times in ten, but another choice of orbitals often changes a share by 10 to 60% of itself, and typically moves a centre by 0.1 eV, or by 0.3 for an early metal's d and 0.7 for a metal's p."}, "notes": ["Our DFT code projects the states on free atoms' orbitals, made orthogonal by Löwdin's method, and our own script averages over energy, so counts and shares are approximate.", "A shell's centre is the mean energy of the middle 80% of its filled states, over all its element's atoms, and its marks are the means around their 10% and 90% points. Its count includes its share of the bonds, so a formally empty shell has one too.", "What a shell has below the lowest energy that is counted, as in the 2s bands of N, O and F, is left out, so its count can be short.", "Energies are from the valence-band top, and states are counted down to −12 eV. A shell may have gaps between its marks, so its centre is a mean and needn't be a level. Weight in a distant band can pull a mark far out, and the centre too.", "The shares of the highest filled and the lowest empty state are means over any states that are degenerate with them. Those within 0.3 eV can differ, since a flatter band nearby can outweigh that state.", "The rest of the states lies in shells that aren't named, such as most elements' outer s, or in no orbital, as between the atoms. Most metals' empty p shells aren't projected on, so their neighbours' counts and shares take in part of that weight.", "The d shell of Pr is wide enough to take in part of the neighbours' states, so its weight in the filled states can be too high.", "The remaining notes are on the crystal's structure and ground state.", "Pr is calculated as trivalent, with its 4f electrons held in the core, so their moment and levels are left out. Its PAW file is pslibrary's, regenerated with an added f projector that was set by agreement with VASP.", "Pr's filled 4f level can really lie above the anions' bands, and narrow the gap greatly.", "The gap in r²SCAN is usually too narrow, unless a real 4f level lies inside it."], "caution": "The crystal's structure or ground state is in some doubt; see the notes after the results.", "structure": {"cell": {"a": 19.138, "b": 5.845, "c": 7.913, "beta": 90.07}, "sites": [["Pr", "4e", 0.1046, 0.1962, 0.122], ["Pr", "4e", 0.3954, 0.695, 0.3729], ["Mo", "4e", 0.1783, 0.7433, 0.8399], ["Mo", "4e", 0.3216, 0.2472, 0.0889], ["O", "4e", 0.1322, 0.0098, 0.4071], ["O", "4e", 0.1356, 0.0187, 0.8449], ["O", "4e", 0.1719, 0.6786, 0.621], ["O", "4e", 0.232, 0.2348, 0.625], ["O", "4e", 0.2679, 0.7419, 0.8789], ["O", "4e", 0.3284, 0.1802, 0.8705], ["O", "4e", 0.3645, 0.5105, 0.658], ["O", "4e", 0.3673, 0.5179, 0.0949], ["Cl", "4e", 0.0106, 0.7357, 0.6282], ["Cl", "4e", 0.4896, 0.2352, 0.8749]], "relaxed_in": "r²SCAN", "starting_structure": "a calculated one from the Materials Project"}, "values": {"filled_shells": {"Pr 5d": {"electrons_per_atom": 1.1, "centre_eV": -2.77, "lower_mark_eV": -4.7, "upper_mark_eV": -1.1}, "Mo 4d": {"electrons_per_atom": 3.3, "centre_eV": -4.28, "lower_mark_eV": -5.2, "upper_mark_eV": -2.8}, "O 2p": {"electrons_per_atom": 4.7, "centre_eV": -2.49, "lower_mark_eV": -4.7, "upper_mark_eV": -0.8}, "Cl 3p": {"electrons_per_atom": 5.5, "centre_eV": -1.28, "lower_mark_eV": -2.5, "upper_mark_eV": -0.4}}, "shares_within_0.3_eV_of_the_valence_band_top_percent": {"Cl 3p": 92, "O 2p": 6, "Pr 5d": 1, "the rest": 1}, "shares_within_0.3_eV_of_the_conduction_band_bottom_percent": {"Mo 4d": 60, "O 2p": 30, "Pr 5d": 6, "the rest": 3}, "shares_of_the_highest_filled_state_percent": {"Cl 3p": 96, "O 2p": 3, "Pr 5d": 1, "the rest": 1}, "shares_of_the_lowest_empty_state_percent": {"Mo 4d": 62, "O 2p": 29, "Pr 5d": 7, "the rest": 2}}, "ground_state": {"method": "r²SCAN", "program": "our DFT code", "energy_above_hull_meV_per_atom": 0, "magnetic_order_without_4f_moments": "none"}, "notes_on_the_results": {"notes": ["The remaining notes are on the crystal's structure and ground state.", "Learned potentials relaxed some other structures of this formula and put them higher, and DFT didn't calculate them, so one may still be lower."]}, "run_times": {"this_property": ["Our DFT code, r²SCAN single point with density of states (56 atoms, 60 k-points, 210-point k-mesh for the density of states): 3.7 min on 16 vCPUs (AMD EPYC)."]}}